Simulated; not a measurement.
{"formula": "AgMgI3", "space_group": "P-31m", "property": "electric field gradients and quadrupole couplings", "method": {"name": "r²SCAN+rVV10", "program": "dft", "known_error": "In our tests on 74 crystals, 83 quadrupole couplings of various elements lay typically 10% from the measured ones, and within 25% four times in five, though small ones can be far off."}, "notes": ["The gradients are for atoms at rest. Vzz is the tensor's principal value of largest size. A coupling is the size of eQVzz/h, for the isotope's tabulated quadrupole moment Q (Stone, IAEA, INDC(NDS)-0833, 2021).", "Spin–orbit coupling is left out, which can move the gradients at and beside I. In our tests it moved some heavy elements' by next to nothing, and Bi's in Bi₂Se₃ by over half.", "The remaining notes are on the crystal's structure and ground state.", "r²SCAN+rVV10 puts Cu's and Ag's filled d levels too high, so such a compound's gap is typically 1 to 2 eV too narrow, and can close.", "With spin–orbit coupling a gap in r²SCAN+rVV10 is usually too narrow, so it needn't be nearer the real one than the gap without."], "caution": "Some of these results are doubtful; see the notes after them.", "values": {"sites": {"Ag": {"Vzz_1e21_V_per_m2": 14.5, "asymmetry": 0.0}, "Mg": {"Vzz_1e21_V_per_m2": -0.027, "asymmetry": 0.0, "isotope": "25Mg", "quadrupole_coupling_size_MHz": 0.132, "highest_NQR_line_MHz": 0.04}, "I": {"Vzz_1e21_V_per_m2": -15.5, "asymmetry": 0.96, "Vzz_axis": "at 73° to its shortest bond (to Ag)", "isotope": "127I", "quadrupole_coupling_size_MHz": 257, "highest_NQR_line_MHz": 68.5}}}, "structure": {"cell": {"a": 7.479, "c": 6.938}, "sites": [["Ag", "2e", 0, 0, 0.2115], ["Mg", "2c", "1/3", "2/3", 0], ["I", "6k", 0.3651, 0, 0.2461]], "relaxed_in": "r²SCAN+rVV10", "starting_structure": "a calculated one from the Alexandria database"}, "ground_state": {"method": "r²SCAN+rVV10", "program": "dft", "energy_above_hull_meV_per_atom": 29, "magnetic_order": "none"}, "notes_on_the_results": {"notes": ["By Löwdin's projections, I's p orbital along the axis of Vzz holds 1.91 electrons, and the two across it 1.83 each on average. These counts move charge from anions to cations, so they compare only between sites with like neighbours, and to about 0.03 electron. In our tests an imbalance of under 0.2 electron followed the gradient poorly.", "Where the asymmetry is near 1, Vzz's sign and axis say little."]}, "run_times": {"this_property": ["r²SCAN+rVV10 single point with electric field gradients (10 atoms, 150 k-points): 22 s on 4 vCPUs (Intel Xeon).", "r²SCAN+rVV10 single point (10 atoms, 150 k-points): 33 s on 4 vCPUs (Intel Xeon).", "Together these used 3.7 vCPU-minutes."]}}